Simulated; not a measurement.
{"material": "amorphous SiO₂/largely crystalline HfO₂ with an oxide layer of 75% Be and 25% Sr", "family": "dipole layers between amorphous silica and largely crystalline hafnia", "design": {"dopant": "Be", "codopant": "Sr", "share": 25}, "added_cations_1e14_per_cm2": {"Be": 5.44, "Sr": 1.81}, "method": "Learned potentials made this structure. NEP89 quenched the two films, and PET-MAD relaxed them, and then, with every mass set to 25 u, melted the middle of the stack at 5000 K, held it at 3200 K for 4.5 ps, cooled it to 1400 K in 9 ps and then to 100 K, and relaxed it. r²SCAN at 500 eV (PAW, Γ point, dipole correction) then relaxed it for up to 12 steps, towards 0.12 eV/Å. Atoms tagged 0 stayed where the potentials put them, and those tagged 2 moved as one body. The undoped stacks' and crystalline oxides' values were calculated beforehand in the DFT code, with the same PAW files. A threshold shift is the vacuum step of a blank, which is the same stack with a layer of HfO₂, less this stack's.", "check_against_measurements": "This method missed its check: for six elements, differences between mean shifts were 0.32 V off, where 0.25 was allowed and predicting no change gives 0.44. That supports a large change's direction, and not its size. The other quantities are unchecked. No measured shift was compared for Be. Measured with Sr alone, in other stacks: the most negative of five caps of unknown dose (Kirsch et al., Applied Physics Letters, 2008), whose shifts were 0.25 to 0.6 V in size (Sivasubramani et al., VLSI Symposium 2007).", "limits": "There is no silicon channel, gate metal or fixed charge, and the layer was put at the interface by hand. The potentials have no explicit long-range electrostatics. PET-MAD's energies favour large dipoles more than r²SCAN's do, so it probably exaggerates differences between layers. The slab's free faces can set its gap. The melt's height is fixed by an assumed volume for each oxide, which the added thickness mostly repeats.", "note": "This is one small glass. Its step scatters from glass to glass by 0.6 to 1.2 V, depending on the layer, so only the mean of many is a prediction. A state's shares are as the DFT code divides it among the atoms, and another division would give other shares.", "zero_of_the_shifts": "The blank only adds HfO₂ to HfO₂, which should shift nothing, yet its vacuum step lies 0.26 ± 0.05 V from that of the stack with no layer, for an unknown cause. So the zero of these shifts is unsure by about that much, and those from the blank were mostly more negative than the measured ones.", "threshold_shift_of_all_cells_V": {"mean": -0.321, "standard_error": 0.072, "cells": 128, "mean_from_the_stack_with_no_layer": -0.056}, "r2SCAN": {"vacuum_step_hafnia_less_silica_eV": -2.387, "slab_gap_eV": 2.974, "highest_filled_state_shares": {"O": 0.95, "Si": 0.04, "Hf": 0.0, "Be": 0.0, "Sr": 0.01}, "lowest_empty_state_shares": {"O": 0.39, "Si": 0.0, "Hf": 0.61, "Be": 0.0, "Sr": 0.0}, "threshold_shift_V": 1.437, "largest_force_left_eV_per_angstrom": 0.11, "dopants": {"Be": {"effective_coordination_number": 3.2, "oxygen_bond_angstrom": 1.576, "share_of_its_oxygens_on_Si": 0.67, "share_of_its_oxygens_on_Hf": 0.39}, "Sr": {"effective_coordination_number": 5.2, "oxygen_bond_angstrom": 2.522, "share_of_its_oxygens_on_Si": 0.77, "share_of_its_oxygens_on_Hf": 0.38}}, "Si_O_Si_bridges": 38, "oxygens_on_one_Si": 21, "O_O_bonds": 0}, "structure_from_the_learned_potentials": {"cell_angstrom": [10.5, 10.5, 28.0], "elements": "O O O O Si O O Si O O O Si O O Si O O Si O O O O O O O O O O Si O Si O Si O O Si O Si O O O O Si O Si O O Si O O Si Si Si O O Si O O O O O Si Si O Si Si O Si Si Si O O O O O O O O O O Hf Hf Hf Hf Hf O Hf O O Hf Hf O O O O O O O O Hf O O O Hf Hf O Hf O O Hf Hf O Hf O O Hf O O O O O O Hf O O Hf Hf Hf O O Hf Hf Hf O Hf O O O O O O O O O Be O O O O Sr O Be Be O Be Be Sr O O Be", "tags": "0100001010110000100011001011011001110111011010101010100011111110001101102121212122212111221212222211221212211112222121111221121121112222111112211111111111111111", "positions_angstrom": [[1.927, 1.31, 7.674], [8.631, 9.052, 15.182], [3.949, 4.829, 5.903], [0.362, 1.265, 5.553], [1.901, 1.433, 6.041], [4.692, 8.739, 5.419], [5.287, 3.72, 15.588], [2.369, 4.428, 6.033], [10.399, 3.079, 12.636], [0.579, 6.617, 7.477], [9.351, 6.184, 11.714], [4.146, 3.914, 14.402], [9.398, 4.539, 7.254], [5.057, 4.369, 8.104], [8.849, 8.543, 6.099], [2.846, 0.21, 5.527], [9.867, 0.89, 11.657], [0.757, 1.27, 8.79], [10.086, 7.746, 5.377], [2.122, 8.178, 5.898], [8.384, 9.484, 12.474], [1.498, 8.564, 13.227], [7.41, 8.107, 5.466], [7.438, 3.297, 8.479], [5.309, 2.436, 9.866], [5.612, 6.641, 6.712], [4.876, 7.912, 9.579], [1.385, 6.555, 11.659], [5.364, 5.053, 6.673], [2.116, 6.813, 16.66], [5.933, 5.211, 12.038], [6.166, 9.104, 7.537], [8.04, 3.655, 7.002], [2.011, 1.575, 12.008], [0.575, 2.51, 9.902], [8.968, 8.278, 9.262], [9.86, 1.13, 7.986], [8.557, 0.044, 11.232], [7.245, 0.988, 11.056], [1.082, 0.011, 9.679], [2.357, 2.89, 5.479], [7.918, 7.212, 9.789], [2.063, 9.748, 14.176], [6.804, 4.389, 6.192], [0.586, 1.972, 11.448], [1.598, 4.3, 7.488], [6.258, 9.911, 13.928], [5.981, 8.136, 6.229], [8.667, 9.751, 9.838], [1.528, 5.65, 5.278], [5.663, 1.089, 10.666], [9.491, 1.085, 6.399], [6.055, 3.724, 9.259], [8.904, 10.156, 5.947], [3.611, 9.394, 7.725], [0.962, 7.053, 5.96], [4.983, 4.597, 13.219], [10.438, 7.848, 9.908], [0.139, 5.221, 9.6], [4.641, 8.709, 11.995], [7.461, 4.728, 12.869], [7.884, 9.885, 13.984], [5.147, 7.464, 11.152], [8.875, 8.168, 7.673], [4.966, 9.235, 8.616], [0.256, 5.11, 7.992], [4.52, 6.005, 11.338], [1.626, 5.669, 15.577], [3.306, 9.262, 6.125], [0.139, 6.431, 10.681], [5.2, 10.452, 9.608], [8.444, 2.309, 6.179], [2.477, 6.529, 22.66], [2.454, 0.207, 19.07], [2.473, 1.28, 22.663], [6.592, 6.868, 11.908], [5.974, 8.969, 22.718], [0.697, 6.065, 14.26], [4.222, 1.319, 20.708], [6.036, 5.769, 18.95], [9.475, 5.158, 21.188], [4.225, 2.573, 22.292], [0.726, 7.821, 22.29], [9.334, 4.72, 13.234], [7.724, 7.822, 22.29], [2.501, 2.677, 18.266], [0.843, 6.528, 18.393], [9.351, 0.122, 18.998], [7.724, 1.322, 20.708], [0.725, 2.571, 22.291], [6.085, 4.273, 17.303], [2.475, 8.97, 22.722], [9.39, 3.815, 14.998], [0.726, 4.043, 20.902], [0.721, 1.321, 20.706], [2.475, 3.721, 22.72], [9.474, 6.526, 22.66], [7.722, 6.572, 20.706], [3.723, 2.433, 14.008], [9.406, 3.886, 17.135], [5.973, 6.528, 22.66], [9.475, 3.717, 22.714], [0.928, 0.406, 14.381], [2.477, 10.408, 21.193], [0.602, 1.278, 18.42], [5.974, 1.28, 22.663], [5.975, 5.158, 21.189], [9.738, 7.666, 17.927], [9.589, 5.339, 18.985], [7.968, 6.661, 18.581], [4.118, 1.48, 18.636], [7.724, 9.295, 20.902], [5.975, 10.408, 21.193], [9.475, 8.966, 22.714], [5.975, 3.72, 22.717], [7.663, 1.518, 18.555], [4.223, 6.57, 20.703], [8.397, 0.961, 14.287], [7.809, 5.419, 17.021], [7.336, 8.451, 18.004], [4.682, 8.376, 17.859], [4.224, 4.043, 20.903], [4.224, 7.82, 22.29], [7.624, 0.33, 17.003], [2.867, 4.791, 14.992], [7.725, 2.573, 22.291], [2.736, 9.348, 17.421], [9.076, 9.444, 17.109], [4.225, 9.293, 20.904], [2.359, 5.259, 19.104], [10.126, 1.836, 14.54], [4.03, 6.638, 18.617], [9.476, 10.408, 21.191], [0.729, 9.294, 20.904], [2.475, 5.158, 21.19], [7.724, 4.044, 20.901], [5.939, 0.07, 19.063], [0.655, 10.066, 17.298], [9.494, 2.632, 18.747], [2.329, 7.871, 18.867], [7.61, 2.904, 16.998], [9.475, 1.276, 22.663], [0.724, 6.569, 20.706], [0.008, 2.105, 16.536], [7.945, 6.712, 11.172], [4.115, 4.906, 17.545], [4.074, 0.411, 17.014], [3.406, 10.395, 13.53], [5.748, 2.716, 18.592], [5.706, 1.272, 15.298], [4.836, 0.937, 12.034], [2.889, 4.146, 18.14], [1.24, 7.07, 13.116], [2.541, 9.098, 15.545], [5.99, 9.228, 18.195], [3.366, 1.407, 12.836], [2.261, 9.086, 10.91], [0.666, 4.968, 16.774], [6.446, 4.57, 10.582], [4.898, 9.954, 12.905]]}, "structure_after_r2SCAN": {"cell_angstrom": [10.5, 10.5, 28.0], "elements": "O O O O Si O O Si O O O Si O O Si O O Si O O O O O O O O O O Si O Si O Si O O Si O Si O O O O Si O Si O O Si O O Si Si Si O O Si O O O O O Si Si O Si Si O Si Si Si O O O O O O O O O O Hf Hf Hf Hf Hf O Hf O O Hf Hf O O O O O O O O Hf O O O Hf Hf O Hf O O Hf Hf O Hf O O Hf O O O O O O Hf O O Hf Hf Hf O O Hf Hf Hf O Hf O O O O O O O O O Be O O O O Sr O Be Be O Be Be Sr O O Be", "tags": "0100001010110000100011001011011001110111011010101010100011111110001101102121212122212111221212222211221212211112222121111221121121112222111112211111111111111111", "positions_angstrom": [[1.927, 1.31, 7.674], [8.146, 8.775, 15.006], [3.949, 4.829, 5.903], [0.362, 1.265, 5.553], [1.901, 1.433, 6.041], [4.692, 8.739, 5.419], [4.865, 3.62, 15.416], [2.369, 4.428, 6.033], [10.097, 3.096, 12.55], [0.579, 6.617, 7.477], [9.026, 6.051, 11.604], [3.748, 3.847, 14.232], [9.398, 4.539, 7.254], [5.057, 4.369, 8.104], [8.849, 8.543, 6.099], [2.846, 0.21, 5.527], [9.648, 0.871, 11.682], [0.757, 1.27, 8.79], [10.086, 7.746, 5.377], [2.122, 8.178, 5.898], [8.108, 9.388, 12.358], [1.131, 8.548, 12.964], [7.41, 8.107, 5.466], [7.438, 3.297, 8.479], [5.236, 2.444, 9.856], [5.612, 6.641, 6.712], [4.808, 7.89, 9.519], [1.09, 6.376, 11.698], [5.364, 5.053, 6.673], [1.73, 6.584, 16.646], [5.667, 5.169, 11.976], [6.166, 9.104, 7.537], [8.04, 3.655, 7.002], [1.739, 1.585, 12.008], [0.446, 2.503, 9.876], [8.798, 8.298, 9.253], [9.86, 1.13, 7.986], [8.351, 0.025, 11.206], [7.064, 1.009, 11.133], [1.04, 0.015, 9.698], [2.357, 2.89, 5.479], [7.672, 7.295, 9.74], [1.708, 9.639, 14.012], [6.804, 4.389, 6.192], [0.347, 1.981, 11.413], [1.598, 4.3, 7.488], [5.886, 9.773, 13.766], [5.981, 8.136, 6.229], [8.536, 9.8, 9.785], [1.528, 5.65, 5.278], [5.499, 1.095, 10.682], [9.491, 1.085, 6.399], [6.034, 3.704, 9.238], [8.904, 10.156, 5.947], [3.611, 9.394, 7.725], [0.962, 7.053, 5.96], [4.61, 4.529, 13.068], [10.216, 7.778, 9.959], [0.03, 5.172, 9.576], [4.274, 8.604, 11.9], [7.112, 4.71, 12.905], [7.5, 9.723, 13.845], [4.931, 7.411, 11.083], [8.875, 8.168, 7.673], [4.966, 9.235, 8.616], [0.256, 5.11, 7.992], [4.307, 5.944, 11.182], [1.193, 5.52, 15.485], [3.306, 9.262, 6.125], [-0.125, 6.323, 10.683], [5.189, 10.436, 9.61], [8.444, 2.309, 6.179], [1.809, 6.169, 22.481], [1.828, -0.164, 18.895], [1.805, 0.92, 22.484], [6.338, 6.846, 11.874], [5.307, 8.609, 22.54], [0.262, 6.057, 14.225], [3.554, 0.959, 20.53], [5.396, 5.467, 18.772], [8.807, 4.798, 21.01], [3.557, 2.212, 22.114], [0.058, 7.461, 22.112], [8.992, 4.681, 13.215], [7.056, 7.462, 22.111], [1.856, 2.318, 18.144], [0.217, 6.247, 18.306], [8.717, -0.215, 18.825], [7.056, 0.962, 20.529], [0.057, 2.211, 22.112], [5.508, 3.983, 17.196], [1.808, 8.61, 22.543], [8.959, 3.626, 14.893], [0.058, 3.683, 20.724], [0.053, 0.96, 20.528], [1.807, 3.361, 22.541], [8.806, 6.166, 22.482], [7.054, 6.211, 20.527], [3.335, 2.353, 13.91], [8.859, 3.61, 16.998], [5.305, 6.168, 22.482], [8.807, 3.357, 22.535], [0.617, 0.315, 14.291], [1.809, 10.048, 21.015], [0.006, 0.956, 18.238], [5.307, 0.919, 22.484], [5.307, 4.798, 21.011], [9.115, 7.349, 17.76], [8.959, 5.015, 18.82], [7.339, 6.371, 18.403], [3.484, 1.109, 18.454], [7.056, 8.935, 20.724], [5.307, 10.048, 21.014], [8.808, 8.606, 22.535], [5.308, 3.36, 22.538], [7.071, 1.204, 18.379], [3.555, 6.209, 20.525], [8.056, 0.758, 14.208], [7.216, 5.147, 16.864], [6.703, 8.148, 17.806], [4.049, 8.028, 17.704], [3.557, 3.682, 20.724], [3.556, 7.46, 22.112], [7.026, 0.049, 16.816], [2.439, 4.712, 14.812], [7.057, 2.212, 22.112], [2.107, 8.975, 17.223], [8.466, 9.134, 16.942], [3.557, 8.933, 20.725], [1.691, 4.906, 18.942], [9.754, 1.684, 14.367], [3.353, 6.295, 18.411], [8.808, 10.048, 21.012], [0.061, 8.934, 20.725], [1.807, 4.797, 21.011], [7.056, 3.684, 20.723], [5.281, -0.296, 18.888], [0.038, 9.741, 17.108], [8.913, 2.299, 18.593], [1.685, 7.569, 18.806], [7.066, 2.649, 16.888], [8.807, 0.916, 22.484], [0.056, 6.209, 20.527], [-0.494, 1.879, 16.398], [7.652, 6.643, 11.06], [3.485, 4.486, 17.438], [3.43, 0.06, 16.829], [3.115, 10.309, 13.518], [5.127, 2.325, 18.365], [5.106, 1.041, 15.158], [4.552, 0.876, 11.969], [2.224, 3.786, 17.995], [0.875, 7.046, 13.061], [2.016, 8.77, 15.319], [5.342, 8.887, 18.004], [3.059, 1.322, 12.752], [2.029, 8.771, 10.64], [0.168, 4.791, 16.617], [6.36, 4.586, 10.559], [4.551, 9.849, 12.784]]}, "run_times": ["melt and quench of 2 cells with the learned potential PET-MAD, 64 runs (160 atoms): 2,404 to 5,234 s each on 4 vCPUs (AMD EPYC, Intel Xeon).", "r²SCAN relaxation, 128 runs (160 atoms): 104 to 851 s each on 16 vCPUs (AMD EPYC, Intel Xeon).", "HSE06 single point, 4 runs (160 atoms): 372 to 573 s each on 16 vCPUs (AMD EPYC, Intel Xeon)."]}